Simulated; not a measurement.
{"formula": "K3AlP2", "space_group": "P-1", "property": "point defect", "of": {"defect": "Sm on K's site", "site": ["K", "2i", 0.1552, 0.0842, 0.807]}, "method": {"name": "HSE06 supercell at one k-point, with the atoms held where r²SCAN+rVV10 left them after a search in PBEsol, and corrected for its size, with the 4f electrons of Sm held in the core, as many as Sm³⁺ has", "program": "VASP 6.6.1, with our DFT code for the band gap and the permittivities, and pydefect 0.10.1 for the correction", "known_error": "This sort of defect wasn't checked systematically, but donors' levels deeper than 0.1 eV were 0.3 eV from measured ones on average, and anion vacancies' 0.5 eV; any level at which the 4f shell of Sm gains or loses an electron is missing, and so is any charge that needs one."}, "notes": ["Only the nearest neighbours are listed, so longer bonds may be left out."], "caution": "Some of these results are doubtful; see the notes after them.", "structure": {"cell": {"a": 8.789, "b": 11.744, "c": 15.141, "alpha": 72.58, "beta": 73.25, "gamma": 71.86}, "sites": [["K", "2i", 0.0134, 0.3792, 0.0851], ["K", "2i", 0.0092, 0.425, 0.6597], ["K", "2i", 0.0367, 0.0813, 0.2432], ["K", "2i", 0.1552, 0.0842, 0.807], ["K", "2i", 0.1785, 0.9197, 0.4719], ["K", "2i", 0.2809, 0.2485, 0.8818], ["K", "2i", 0.31, 0.7624, 0.1821], ["K", "2i", 0.3222, 0.398, 0.194], ["K", "2i", 0.326, 0.6217, 0.482], ["K", "2i", 0.3371, 0.573, 0.7448], ["K", "2i", 0.4642, 0.9004, 0.6504], ["K", "2i", 0.4796, 0.1075, 0.0874], ["Al", "2i", 0.0927, 0.8574, 0.9912], ["Al", "2i", 0.1399, 0.2669, 0.4462], ["Al", "2i", 0.3434, 0.6114, 0.9904], ["Al", "2i", 0.3491, 0.2213, 0.5748], ["P", "2i", 0.0126, 0.7072, 0.6568], ["P", "2i", 0.0911, 0.6615, 0.1056], ["P", "2i", 0.1363, 0.1286, 0.5918], ["P", "2i", 0.1722, 0.0128, 0.0377], ["P", "2i", 0.2805, 0.7803, 0.8576], ["P", "2i", 0.3422, 0.3688, 0.4307], ["P", "2i", 0.406, 0.4092, 0.9604], ["P", "2i", 0.4954, 0.828, 0.318]], "relaxed_in": "r²SCAN+rVV10", "starting_structure": "a measured one from the Crystallography Open Database"}, "values": {"host_band_gap_eV": 1.41, "stable_charges": null, "transition_levels": [{"charges": "+2/0", "above_valence_band_eV": null, "below_conduction_band_eV": null}]}, "ground_state": {"method": "r²SCAN+rVV10", "program": "our DFT code", "energy_above_hull_meV_per_atom": 0, "magnetic_order": "none"}, "notes_on_the_results": {"notes": ["Charges from +2 to 0 were calculated, in a supercell of 96 atoms whose images lie 12.3 Å apart. There, at one mean-value k-point, away from Γ, VASP relaxed 14 defect structures with PBEsol, and then, with r²SCAN+rVV10, the best at each charge that the defect held. A relaxation stops, often at its first step in the second functional, once it is predicted to gain under 4 meV more in the first or 8 meV in the second, and that gain is counted. One that runs out of steps may have up to 50 meV left. The size correction (after Kumagai and Oba) uses a static permittivity of 8.7 to 13.0 by axis. Of three sites it is on the one that is lowest at a charge of +2, by 0.28 and 1.13 eV in PBEsol. Its other charges were started only there, and on another site its levels may differ. Of the twelve sites that K has, only three were calculated.", "VASP then ran HSE06 on two of the defect's structures and on the perfect cell, with the atoms held. Those are the states that were stable in r²SCAN or might become so, and the hybrid hasn't tested any other charge. The valence-band top is the perfect cell's highest level, moved by r²SCAN's step from its k-point to the true top, and the gap of 1.4 eV is HSE06's by our DFT code.", "As the Fermi level rises through the gap, the defect's charge seems to go from +2 to 0. (+2/0) isn't settled: at a charge of +1, the search for a trapped electron found only one that has at most a quarter of its orbital on any one atom, and whose depth this method can't give. Whatever that state's energy, the charges +2 and 0 cross 0.99 eV above the valence-band top and 0.42 eV below the conduction-band bottom. The charge of 0 may not be stable at all, since the state at a charge of +1 may lie lower. No negative state was found to be stable in the gap.", "Counting from the valence-band top, the study from r²SCAN+rVV10's energies, in the same gap, has (+2/0) unsettled at 0.95 eV. Not all of that study's levels are settled.", "At a charge of +2, it has 5 P at 2.81 to 3.10 Å, 3 Al at 3.01 to 3.44 Å and 2 K at 3.71 to 3.75 Å, where K had 4 K at 3.10 to 3.77 Å, 6 P at 3.19 to 3.47 Å and 3 Al at 3.28 to 3.57 Å (of which 2 K are now 3.47 to 3.82 Å away and 1 P is now 3.68 Å away), and lies 0.4 Å off the site, and 2 K atoms have moved 0.9 to 1.0 Å away from the defect's site. At a charge of 0, it has 6 P at 2.90 to 3.53 Å, 3 Al at 3.16 to 3.50 Å and 2 K at 3.45 to 3.81 Å, where K had 4 K at 3.10 to 3.77 Å, 6 P at 3.19 to 3.47 Å and 3 Al at 3.28 to 3.57 Å (of which 2 K are now 3.76 to 3.94 Å away), and one K atom has moved 1.5 Å towards the defect's site.", "The 4f electrons of Sm are held in the core, so any band edge, level or trapping that they would bring is left out. No run was made at a negative charge, since the search stops where PBEsol shows no level of the defect's own for more electrons, so such a state isn't ruled out.", "The remaining notes are on the crystal's structure and ground state.", "An estimate puts this formula's other structure higher. It rests on a stored DFT result in our DFT code's r²SCAN, shifted by a fit to the scale of our DFT code's r²SCAN+rVV10. Only the shift depends on a structure that a learned potential relaxed.", "At its size, the gap in r²SCAN+rVV10 is typically 20 to 40% too narrow, by our tests, and can be under half the real one."]}, "run_times": {"this_property": ["Our DFT code, r²SCAN single point, 2 runs (48 atoms): 13 s (8 k-points) and 27 s (32 k-points) on 16 vCPUs (AMD EPYC).", "Our DFT code, r²SCAN single point with band energies, 3 runs (48 atoms): from 16 s (8 k-points, bands at 7 k-points) to 35 s (8 k-points, bands at 40 k-points) on 16 vCPUs, summing to 72 s.", "Our DFT code, HSE06 single point (48 atoms, 4 k-points): 3.8 min on 32 vCPUs (Intel Xeon).", "Our DFT code, r²SCAN DFPT Γ-point phonons, permittivity and Born charges with their ground state (48 atoms, 18 k-points, further k-points of its own for the field's response): 13 min on 16 vCPUs (Intel Xeon).", "pydefect, finite-size charge corrections, 19 runs: 2 to 5 s each on 4 vCPUs, summing to 47 s.", "Its runs, timed or not, include those on the perfect crystal, and the semilocal search for the defect's structures."]}}